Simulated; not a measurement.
{"material": "Pm-3m SrTiO₃(100) on Im-3m Fe(100)", "what": "A dielectric film's permittivity, and the inverse capacitance of its ideal interface, calculated in r²SCAN+rVV10", "check_against_measurements": "The interface capacitance from this method failed its check against measurements, so it is only an ideal, abrupt interface's and shouldn't be taken for a real device's. On six measured capacitors it did worse than guessing, being about 60 m²/F too low for two of amorphous Al₂O₃, for which sapphire stood in, and from 7 too low to 9 too high for the others. The permittivities were far better than guessing, but also missed the bars that were set beforehand: the static one through a few crystals with soft modes, and the electronic one narrowly.", "cell": {"method": "Both lattices are from r²SCAN+rVV10 in VASP, and the electrode is strained to fit the film. This is the pair's smallest fit, whose faces needn't be those that would grow. The learned potential PET-MAD, with D3's dispersion, relaxed 32 placings and chose the endings and how the two lie. The potential has no spin, so it held the electrode rigid, with stand-ins for any Fe or Co. r²SCAN+rVV10 in our DFT code then relaxed the stack to 0.01 eV/Å, within any symmetry that it nearly had, and with the electrode's last 3 Å held where that potential left it. In DFT the electrode started as a ferromagnet. It wasn't searched for unstable modes, and nothing tests whether the two would react.", "film": {"bulk_lattice_lengths_A": [3.902, 3.902, 3.902], "atoms": 30, "thickness_between_outer_atoms_A": 21.4, "plane_at_the_interface_before_relaxing": "1 Ti and 2 O"}, "electrode": {"bulk_lattice_lengths_A": [2.855, 2.855, 2.855], "atoms": 14, "thickness_between_outer_atoms_A": 8.9, "plane_at_the_interface_before_relaxing": "2 Fe", "strain_in_the_plane": "−3.4% and −3.4%"}, "shortest_distance_across": "1.94 Å, from the electrode's Fe to the film's O"}, "with_frozen_ions": {"method": "r²SCAN+rVV10, with electrons and then holes drawn in by a charged sheet over the film. The ions are frozen.", "program": "our DFT code", "no_value": "The gate changed the filling of the film's own levels by more than our limit, which is 2% of the added carriers, with both electrons and holes. That says nothing of a real stack's leakage, since this functional's gaps are too narrow and the levels may belong to the film's cut faces."}, "bulk_crystal": {"method": "The dielectric response of the film's bulk crystal in r²SCAN+rVV10, along the film's normal, at 0 K and in a fixed cell", "program": "our DFT code", "known_error": "Against measurements, the electronic value was 5% too high on average (41 crystals). The static one was a median of 5% off (43), but up to 60% too high where a mode is soft, and over three times too high in rutile.", "why_null": "The crystal has an unstable mode at 0 K, and so no static permittivity.", "pressure_at_this_lattice_GPa": -0.8, "static_permittivity": null, "electronic_permittivity": 5.65}, "structure": {"about": "As relaxed above. The first 30 atoms are the film's.", "cell_in_the_plane_A": [[3.902, 0.0], [0.0, 3.902]], "symbols": "Sr O Ti O O Sr O Ti O O Sr O Ti O O Sr O Ti O O Sr O Ti O O Sr O Ti O O Fe Fe Fe Fe Fe Fe Fe Fe Fe Fe Fe Fe Fe Fe", "positions_A": "0.00 0.00 38.08; 1.95 1.95 38.29; 1.95 1.95 36.39; 3.90 1.95 36.34; 1.95 3.90 36.34; 0.00 0.00 34.33; 1.95 1.95 34.38; 1.95 1.95 32.44; 0.00 1.95 32.43; 1.95 0.00 32.43; 0.00 0.00 30.48; 1.95 1.95 30.48; 1.95 1.95 28.54; 0.00 1.95 28.54; 1.95 0.00 28.54; 0.00 0.00 26.59; 1.95 1.95 26.59; 1.95 1.95 24.65; 0.00 1.95 24.65; 1.95 0.00 24.65; 0.00 0.00 22.70; 1.95 1.95 22.70; 1.95 1.95 20.76; 0.00 1.95 20.75; 1.95 3.90 20.75; 3.90 0.00 18.82; 1.95 1.95 18.81; 1.95 1.95 16.88; 0.00 1.95 16.86; 1.95 3.90 16.86; 0.00 1.95 6.00; 0.00 0.00 7.48; 0.00 1.95 8.96; 0.00 0.00 10.45; 0.00 1.95 11.95; 0.00 0.00 13.38; 0.00 1.95 14.92; 1.95 0.00 6.00; 1.95 1.95 7.48; 1.95 0.00 8.96; 1.95 1.95 10.45; 1.95 0.00 11.95; 1.95 1.95 13.45; 1.95 0.00 14.92"}, "run_times": ["structure search with the learned potential PET-MAD and D3 (44 atoms): 145 s on 16 vCPUs (AMD EPYC).", "r²SCAN+rVV10 relaxation of the stack in our DFT code (44 atoms): 153 s on 16 vCPUs (AMD EPYC).", "r²SCAN+rVV10 gating of the stack with frozen ions in our DFT code, 2 runs (44 atoms): 190 to 191 s each on 16 vCPUs (AMD EPYC).", "r²SCAN+rVV10 dielectric response of the bulk crystal in our DFT code (5 atoms): 20 s on 16 vCPUs (AMD EPYC)."]}